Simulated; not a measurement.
{"formula": "Yb3Cu4Ge4", "space_group": "Immm", "property": "magnetic moments under pressure", "method": {"name": "r²SCAN, from cells of slightly less and more volume with the shape and atoms relaxed, at 0 K", "program": "dft", "known_error": "In our tests of r²SCAN on three strongly magnetic metals, the net moment's fall with pressure was within 12% of the measured one in two of them, but three times too small in YFe₂, and in 29 crystals whose d ln m/d ln V was 1 or more, another meta-GGA found no magnetic order in half, and typically differed by a factor of two in the rest."}, "notes": ["The values leave out spin–orbit coupling.", "The remaining notes are on the crystal's structure and ground state.", "r²SCAN binds trivalent Yb too weakly, by about 0.6 eV for each Yb atom beyond its usual error, and divalent YbCl₂ by 0.4, in our tests against measurement. It also puts Yb's filled 4f levels too high, which narrows the gap of a compound of divalent Yb or closes it."], "caution": "Some of these results are doubtful; see the notes after them.", "structure": {"cell": {"a": 4.177, "b": 6.644, "c": 13.774}, "sites": [["Yb", "2a", 0, 0, 0], ["Yb", "4j", 0.5, 0, 0.3707], ["Cu", "8l", 0, 0.3117, 0.3306], ["Ge", "4h", 0, 0.1881, 0.5], ["Ge", "4i", 0, 0, 0.2182]], "relaxed_in": "r²SCAN", "starting_structure": "a calculated one from the Materials Project"}, "values": {"log_moment_slope_with_log_volume": null, "hydrostatic_bulk_modulus_GPa": 91.0}, "ground_state": {"method": "r²SCAN", "program": "dft", "energy_above_hull_meV_per_atom": 6, "magnetic_order": "ferromagnetic", "kind_of_order_is_decided_in_this_method": false}, "notes_on_the_results": {"notes": ["With 2% less and more volume (steps of 0.02 in ln V), and the shape and atoms relaxed, in the same magnetic order, the pressure changes by +1.86 and −1.78 GPa, which is a bulk modulus of 91.0 GPa. Each 1% of volume changes a by 0.32%, b by 0.35% and c by 0.33%.", "The integral of the spin density's size, which is 0.09 μB per atom, changes by +26.56% when squeezed and by +7.35% when stretched. Those make no single slope, as where the spin state changes. The squeezed side alone gives a d ln m/d ln V of −13.28 and the stretched side 3.68, and neither counts as a result.", "Its elastic constants didn't settle whether the structure is mechanically stable, and these results are for it with its symmetry kept.", "The remaining notes are on the crystal's structure and ground state.", "The magnetic order is undecided, since the lowest states are too close to rank with confidence. DFT often gives a metal weak moments that the real one lacks, so this one's may not be real.", "Spin–orbit coupling takes the ground state's density of states at the Fermi level from 1.28 to 1.62 per eV per atom. So large a change may come from a sharp peak, and is then unreliable."]}, "run_times": {"this_property": ["r²SCAN relaxation in a fixed cell, 8 runs (11 atoms, 480 k-points, spin-polarised): from 4.3 min (3 steps) to 13 min (5 steps) on 16 vCPUs (AMD EPYC), summing to 66 min."]}}